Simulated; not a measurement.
{"formula": "In6Se7", "space_group": "P2_1/m", "property": "effective masses", "method": {"name": "HSE06 without spin–orbit coupling or phonons, as the bare bands' conductivity masses, averaged over each edge's carriers at 300 K", "program": "dft"}, "notes": ["Coordinates of k are in the reciprocal axes of the conventional cell."], "caution": "Some of these results are doubtful; see the notes after them.", "values": {"electron_mass_mₑ": 0.28, "electron_mass_in_the_lightest_direction_mₑ": 0.23, "electron_mass_in_the_heaviest_direction_mₑ": 0.45, "electron_density_of_states_mass_mₑ": 0.29, "effective_density_of_conduction_states_at_300_K_per_cm3": 3.9e+18, "hole_mass_mₑ": 0.36, "hole_mass_in_the_lightest_direction_mₑ": 0.23, "hole_mass_in_the_heaviest_direction_mₑ": 0.69, "hole_density_of_states_mass_mₑ": 0.36, "effective_density_of_valence_states_at_300_K_per_cm3": 5.5e+18}, "structure": {"cell": {"a": 9.465, "b": 4.065, "c": 17.705, "beta": 100.79}, "sites": [["In", "2e", 0.0172, 0.25, 0.1048], ["In", "2e", 0.0679, 0.25, 0.6253], ["In", "2e", 0.328, 0.25, 0.967], ["In", "2e", 0.4709, 0.25, 0.7725], ["In", "2e", 0.6471, 0.25, 0.4529], ["In", "2e", 0.8187, 0.25, 0.6873], ["Se", "2e", 0.1218, 0.25, 0.8412], ["Se", "2e", 0.1637, 0.25, 0.4938], ["Se", "2e", 0.2429, 0.25, 0.2262], ["Se", "2e", 0.5307, 0.25, 0.0933], ["Se", "2e", 0.5559, 0.25, 0.5926], ["Se", "2e", 0.7539, 0.25, 0.3192], ["Se", "2e", 0.8303, 0.25, 0.9674]], "relaxed_in": "r²SCAN+rVV10", "starting_structure": "a calculated one from the Materials Project"}, "ground_state": {"method": "r²SCAN+rVV10", "program": "dft", "energy_above_hull_meV_per_atom": 16, "magnetic_order": "none"}, "notes_on_the_results": {"notes": ["Electrons at 300 K, from the DFT code's levels in HSE06, without spin–orbit coupling, which in r²SCAN hardly moves the levels near the edge. The sums are on a k-mesh of 7,040 points, calculated only where there are carriers. HSE06's levels were found at 288 distinct points, and give a gap of 0.31 eV. The electrons lie in one valley at the zone-boundary point k = (0, 0, 0.5). Another minimum is 0.19 eV further from the gap, in one valley at the zone-boundary point k = (0, 0.5, 0).", "Over all their valleys, the conductivity mass is 0.23 mₑ along b, 0.25 at 17° from c and 0.45 at 17° from the normal to the bc plane, with a harmonic mean of 0.28. The density-of-states mass is 0.29 mₑ, and so the complexity factor is 1.0, which is that mass over the conductivity mass's harmonic mean in all three directions, both unrounded, to the power 3/2. Somewhere among the calculated states within 0.1 eV of the edge and the valleys within 0.2 eV, the band meets the next. At the centre of the edge's valley, the two are 0.32 eV apart.", "HSE06 can misplace one valley against another by 0.1 eV. The assured values, the least that such an error leaves, are 0.29 mₑ for the density-of-states mass and 1.0 for the complexity factor, with no valley beyond 0.2 eV moved towards the edge. Within such an error, in any valley, the conductivity mass is about 0.28 to 0.30 mₑ as the harmonic mean, 0.23 to 0.25 in the lightest direction and 0.45 to 0.46 in the heaviest.", "The least direct gap is only 0.31 eV. Light masses often go nearly as that gap, and then share HSE06's error in it. Their mean at 300 K can be well above the mass at the edge itself.", "Holes at 300 K, from the DFT code's levels in HSE06, without spin–orbit coupling, which in r²SCAN hardly moves the levels near the edge. The sums are on a k-mesh of 10,560 points, calculated only where there are carriers. HSE06's levels were found at 303 distinct points, and give a gap of 0.31 eV. The holes lie in one valley at the zone-boundary point k = (0, 0, 0.5).", "Over all their valleys, the conductivity mass is 0.23 mₑ at 7° from [101], 0.38 along b and 0.69 at 27° from a, with a harmonic mean of 0.36. The density-of-states mass is 0.36 mₑ, and so the complexity factor is 1.0, which is that mass over the conductivity mass's harmonic mean in all three directions, both unrounded, to the power 3/2. Among the calculated states within 0.1 eV of the edge, the next band lies at least 0.58 eV lower at the same wavevector. At the centre of the edge's valley, the two are 0.84 eV apart.", "The remaining notes are on the crystal's structure and ground state.", "The ground state's bands, in r²SCAN+rVV10, touch or overlap only slightly, and that functional can close a real gap."], "on_the_method": {"known_error": "We have no test on so narrow a gap, and in our tests on 15 crystals without moments and with gaps over 1 eV, HSE06's electron masses were typically 10% from the measured ones, while holes' are less sure."}}, "run_times": {"this_property": ["HSE06 single point with band energies, 86 runs (26 atoms, 18 k-points): from 39 s (bands at 2 k-points) to 3.1 min (bands at 8 k-points) on 32 vCPUs, summing to 1.7 h.", "r²SCAN single point with band energies, 5 runs (26 atoms, 15 k-points): from 10 s (bands at 4 k-points) to 19 s (bands at 25 k-points) on 32 vCPUs (AMD EPYC), summing to 82 s.", "r²SCAN+SOC single point with band energies, 6 runs (26 atoms, 15 k-points): from 3.0 min (bands at 17 k-points) to 3.2 min (bands at 16 k-points) on 32 vCPUs (AMD EPYC), summing to 19 min.", "Together these used 66 vCPU-hours."]}}